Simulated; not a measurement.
{"formula": "In3GaN4", "space_group": "Cm", "property": "point defect", "of": {"defect": "Ga on In's site", "site": ["In", "2a", 0, 0, 0]}, "method": {"name": "HSE06 supercell at one k-point, with the atoms relaxed from where r²SCAN left them after a search in PBEsol, and corrected for its size, with r²SCAN's changes of energy in a larger supercell of 144 atoms", "program": "VASP 6.6.1, with our DFT code for the band gap and the permittivities, and pydefect 0.10.1 for the correction", "known_error": "This sort of defect wasn't checked systematically, but donors' levels deeper than 0.1 eV were 0.3 eV from measured ones on average, and anion vacancies' 0.5 eV; those tests had no larger supercell and no relaxation in the hybrid."}, "notes": ["An electron that might trap itself beside it wasn't sought. Only the nearest neighbours are listed, so longer bonds may be left out. An element's sites are numbered in the order in which the structure lists them."], "caution": "The crystal's structure or ground state is in some doubt; see the notes after the results.", "values": {"host_band_gap_eV": 1.02, "stable_charges": [0], "transition_levels": []}, "structure": {"cell": {"a": 12.681, "b": 3.449, "c": 5.992, "beta": 117.93}, "sites": [["In", "2a", 0, 0, 0], ["In", "2a", 0.2441, 0, 0.9068], ["In", "2a", 0.4888, 0, 0.4893], ["Ga", "2a", 0.7457, 0, 0.4176], ["N", "2a", 0.1947, 0, 0.2137], ["N", "2a", 0.4337, 0, 0.0975], ["N", "2a", 0.6827, 0, 0.6624], ["N", "2a", 0.9213, 0, 0.5933]], "relaxed_in": "r²SCAN", "starting_structure": "an ordered model of a disordered alloy, made by putting other elements into a structure from the Materials Project or the Crystallography Open Database and relaxing it with the learned potential PET-OMat"}, "ground_state": {"method": "r²SCAN", "program": "our DFT code", "energy_above_hull_meV_per_atom": 47, "magnetic_order": "none"}, "notes_on_the_results": {"notes": ["Charges from +2 to −2 were calculated, in a supercell of 72 atoms whose images lie 10.3 Å apart. There, at one mean-value k-point, away from Γ, VASP relaxed 69 defect structures with PBEsol, and then, with r²SCAN, the best at each charge that the defect held. A relaxation stops, often at its first step in the second functional, once it is predicted to gain under 4 meV more in the first or 8 meV in the second, and that gain is counted. One that runs out of steps may have up to 50 meV left. The size correction (after Kumagai and Oba) uses a static permittivity of 11.9 to 13.2 by axis, from our DFT code's perturbation theory with r²SCAN. That functional gives this crystal a direct gap of only 0.33 eV, so the permittivity is a rough one, from a coarse k-mesh that avoids the points of high symmetry. Each of three sites of In had its own search through the charges. The numbers here are for the site In1, on which the defect costs least in r²SCAN, to within 0.1 eV, in mid-gap.", "VASP then relaxed the perfect cell and three of the defect's structures in HSE06, on the same lattice. The perfect cell's atoms moved by up to 0.01 Å, which gained 0.01 eV, and the defect's structures were given the same moves beforehand. The valence-band top is the perfect cell's highest level, moved by r²SCAN's step from its k-point to the true top. The gap of 1.02 eV is HSE06's by our DFT code on r²SCAN's structure, plus the 0.01 eV by which relaxing widened it at the cell's k-point.", "With r²SCAN, VASP also relaxed the states that are stable or nearly so in a larger supercell, of 144 atoms whose images lie 13.2 Å apart, and corrected them likewise. That changed their energies by −0.03 eV at 0. HSE06 wasn't run in that cell, and its energies at those charges are given the same changes.", "The defect is neutral at every Fermi level, with no level found in the gap. No positive state was found to be stable in the gap. No negative state was found to be stable in the gap.", "Counting from the valence-band top, the study from r²SCAN's energies, in HSE06's gap of 1.01 eV on r²SCAN's structure, has no level in the gap.", "At a charge of 0, it has 4 N at 1.95 to 2.03 Å, where In had 4 N at 2.11 to 2.18 Å.", "The defect's own relaxation in HSE06 gained 0.05 eV at +2, 0.01 eV at +1 and 0.01 eV at 0.", "The levels on the other sites are only for information, and are from r²SCAN's energies in the first supercell, counted from HSE06's valence-band top. On In3 it costs 0.01 eV more in mid-gap, and has no level in the gap. On In2 it costs 0.20 eV more in mid-gap, and has no level in the gap.", "The remaining notes are on the crystal's structure and ground state.", "Another structure of this formula, one from the Materials Project in space group P6_3mc, lies 26 meV per atom below the crystal.", "In r²SCAN, a gap as narrow as this crystal's is often half the real one, or less."]}, "run_times": {"this_property": ["Our DFT code, r²SCAN single point (8 atoms, 80 k-points): 6 s on 4 vCPUs (Intel Xeon 6975P-C).", "Our DFT code, HSE06 single point with band energies (8 atoms, 135 k-points, bands at 1 k-point): 65 s on 16 vCPUs (AMD EPYC).", "Our DFT code, r²SCAN single point with band energies (8 atoms, 225 k-points, bands at 4 k-points): 16 s on 4 vCPUs (Intel Xeon).", "Our DFT code, r²SCAN DFPT permittivity and Born charges with their ground state (8 atoms, 80 k-points): 64 s on 16 vCPUs (AMD EPYC).", "Our DFT code, r²SCAN DFPT Γ-point phonons with their ground state (8 atoms, 80 k-points): 5.4 min on 16 vCPUs (AMD EPYC).", "pydefect, finite-size charge corrections, 70 runs: 2 to 3 s each on 4 vCPUs, summing to 2.5 min.", "Its runs, timed or not, include those on the perfect crystal, and the semilocal search for the defect's structures."]}}